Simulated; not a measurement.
{"material": "VRh on AlN(000-1)", "family": "contacts to nitride semiconductors", "design": {"semiconductor": "AlN", "face": "(000-1)", "contact": "VRh"}, "name": "VRh on AlN(000-1)", "semiconductor": "AlN", "semiconductor_face": "(000-1)", "contact": "VRh", "contact_structure": "relaxed from COD 1523175", "contact_space_group": "P4/mmm", "spin": "none, so any magnetic order is left out", "terminating_element": null, "segregated_element": null, "method": "Periodic cells of alternating semiconductor and contact, each with two interfaces and its own orientation of the contact, which takes the strain. The learned potential PET-MAD chose each cell's endings and arrangement. Our DFT code then relaxed all but the semiconductor's middle in r²SCAN (PAW, 480 eV). A barrier joins r²SCAN's Fermi level to the bulk's HSE06 band edges through the electrostatic potential in that middle, with spin–orbit coupling in the valence edge. It is the named face's, and the interface energy is the mean of that face's and the opposite one's. The interface energy is against the bulk semiconductor and the strained contact, whose strain energy is the learned potential's, at the chemical potentials given, which are in the middle of any range that is left free, and against the pure element for any added atoms. That with no reservoir has each cell at the potentials that favour it least, of those that the two crystals allow. A relaxation has settled once its forces are under 0.12 eV/Å and the next step promises under 0.03 eV, or once they are under 0.35 eV/Å and two steps have gained under 0.03 eV.", "check_against_measurements": {"summary": "This method failed its comparison with measurements on such contacts. Against published electron barriers of 13 contacts on GaN and AlN, it was 1.16 eV off (root mean square), though studies of n-type and p-type layers differ by more than that among themselves. Within one study, the difference between two contacts was 1.00 eV off, which is worse than the 0.42 eV of predicting none. AlGaN₂, BN, most compounds and interface energies are unchecked. That comparison came before the search was made to favour stoichiometric faces, and a rerun of most of its cases was still worse than predicting none. The calculated gaps of GaN and AlN are 3.15 and 5.61 eV, against a measured 3.43 (Liu et al., MRS Proceedings) and 6.02 (Physical Review B 82, 075208, 2010). So these values are this method's, and aren't known to be a real contact's.", "properties": {}}, "notes": ["on this polar face the barrier is rough, as the potential's slope in the semiconductor's middle is followed in a straight line to the face", "every interface is clean and at 0 K; the search lets the outer 3 to 4 Å of each crystal mix, which for a reactive metal can take up most or all of the contact, as that may be only 11 Å thick", "the search is short and can miss the lowest arrangement, and the barriers have no image lowering or band bending", "the k-mesh is shifted to leave out the zone's centre, so states at a band's very edge aren't sampled; a negative barrier means that the Fermi level lies in the band, and its size is rough", "VASP supplied the band edges' small steps from the k-mesh to the true extrema, and the spin–orbit shift", "in choosing the cells, any more or less N than a stoichiometric face has was priced at whichever end of the semiconductor's range of chemical potentials favours it least", "the search could add or remove outer atoms, so the element that meets the contact needn't be the one that usually ends this face"], "electron_barrier_eV": 2.11, "hole_barrier_eV": 3.5, "hse06_band_gap_eV": 5.61, "interface_energy_J_per_m2": 1.93, "interface_energy_with_no_reservoir_J_per_m2": 2.09, "values_are": "means over the cells", "cells_without_a_result": 0, "barrier_standard_error_eV": 0.14, "barrier_standard_error_is": "from the 0.27 eV by which such a contact's cells usually scatter", "chemical_potentials_against_the_elements_eV": {"Al": -1.63, "N": -1.63, "V": -0.4, "Rh": -0.4}, "cells": [{"contact_face": "(101)", "contact_strains_percent": [2.8, -1.0], "area_angstrom2": 25.1, "formula": "Al27N27Rh15V13", "electron_barrier_eV": 2.15, "hole_barrier_eV": 3.46, "interface_energy_J_per_m2": 1.85, "rough_electron_barrier_at_the_opposite_face_eV": 3.03, "k_mesh": [6, 6, 1], "largest_force_eV_per_angstrom": 0.114, "relaxation_settled": true, "thickest_mixed_layer_angstrom": 0.0, "contact_atoms": 28, "contact_atoms_over_3.6_angstrom_from_the_semiconductors": 20, "structure_from_the_learned_potential": {"lattice_angstrom": [[4.659, 2.69, 0.0], [-4.659, 2.69, 0.0], [3.717, -0.149, 37.807]], "species": ["Rh", "Rh", "V", "V", "V", "Rh", "Rh", "Rh", "Al", "Al", "Al", "N", "N", "N", "Al", "Al", "Al", "N", "N", "N", "Al", "Al", "Al", "N", "N", "N", "Al", "Al", "Al", "N", "N", "N", "Al", "Al", "Al", "N", "N", "N", "Al", "Al", "Al", "N", "N", "N", "Al", "Al", "Al", "N", "N", "N", "Al", "Al", "Al", "N", "N", "N", "Al", "Al", "Al", "N", "N", "N", "V", "V", "Rh", "Rh", "Rh", "Rh", "V", "V", "V", "V", "Rh", "Rh", "V", "V", "Rh", "Rh", "V", "V", "Rh", "Rh"], "cartesian_positions_angstrom": [[-1.33, 3.758, -14.941], [1.047, 2.459, -14.925], [-3.641, 2.478, -14.67], [-1.276, 1.188, -14.616], [-2.88, 3.812, -12.74], [-0.542, 5.153, -12.712], [1.844, 3.906, -12.632], [-0.469, 2.485, -12.645], [-1.535, 2.642, -10.314], [1.536, 2.718, -10.277], [-0.008, 0.008, -10.266], [-3.087, 3.594, -9.731], [-0.01, 3.587, -9.65], [3.094, 3.572, -9.628], [-3.098, 3.589, -7.772], [-0.003, 3.586, -7.742], [3.102, 3.586, -7.732], [-4.649, 2.694, -7.184], [-1.558, 2.694, -7.174], [1.549, 2.682, -7.175], [-1.555, 2.692, -5.265], [0.005, 0.002, -5.269], [1.552, 2.686, -5.266], [1.552, 0.896, -4.681], [-1.552, 0.896, -4.689], [-0.0, 3.587, -4.687], [1.553, 0.897, -2.781], [-1.553, 0.897, -2.781], [0.0, 3.586, -2.781], [-1.553, 2.69, -2.193], [0.0, 0.0, -2.193], [1.553, 2.69, -2.193], [-1.553, 2.69, -0.294], [0.0, 0.0, -0.294], [1.553, 2.69, -0.294], [1.553, 0.897, 0.294], [-1.553, 0.897, 0.294], [0.0, 3.586, 0.294], [1.553, 0.897, 2.193], [-1.553, 0.897, 2.193], [0.0, 3.586, 2.193], [-1.553, 2.69, 2.781], [0.0, 0.0, 2.781], [1.553, 2.69, 2.781], [-1.552, 2.688, 4.668], [0.001, 0.001, 4.669], [1.553, 2.69, 4.675], [1.555, 0.894, 5.282], [-1.55, 0.896, 5.285], [-0.006, 3.588, 5.282], [-3.1, 3.58, 7.164], [-0.014, 3.592, 7.163], [-1.545, 0.897, 7.168], [1.54, 2.696, 7.75], [-4.646, 2.693, 7.798], [-1.553, 2.679, 7.808], [1.514, 2.714, 9.6], [0.059, 0.037, 9.685], [-1.558, 2.621, 9.703], [3.089, 3.489, 10.249], [1.613, 0.966, 10.272], [-0.037, 3.61, 10.286], [3.066, 1.831, 11.773], [0.421, 3.348, 12.241], [-1.729, 1.632, 12.364], [0.803, 0.658, 12.381], [-0.361, 4.314, 14.296], [1.906, 2.761, 14.323], [-2.587, 2.873, 14.4], [-0.374, 1.594, 14.423], [0.477, 3.056, 16.515], [2.808, 1.671, 16.571], [-1.831, 1.684, 16.508], [0.515, 0.375, 16.515], [-0.292, 1.673, 18.684], [-2.615, 3.012, 18.682], [2.014, 2.974, 18.684], [-0.308, 4.33, 18.684], [3.579, 2.986, 20.707], [1.254, 4.339, 20.716], [1.22, 1.588, 20.963], [-1.11, 2.947, 20.97]]}, "structure_relaxed_in_r2scan": {"lattice_angstrom": [[4.659, 2.69, 0.0], [-4.659, 2.69, 0.0], [3.829, -0.009, 37.766]], "species": ["Rh", "Rh", "V", "V", "V", "Rh", "Rh", "Rh", "Al", "Al", "Al", "N", "N", "N", "Al", "Al", "Al", "N", "N", "N", "Al", "Al", "Al", "N", "N", "N", "Al", "Al", "Al", "N", "N", "N", "Al", "Al", "Al", "N", "N", "N", "Al", "Al", "Al", "N", "N", "N", "Al", "Al", "Al", "N", "N", "N", "Al", "Al", "Al", "N", "N", "N", "Al", "Al", "Al", "N", "N", "N", "V", "V", "Rh", "Rh", "Rh", "Rh", "V", "V", "V", "V", "Rh", "Rh", "V", "V", "Rh", "Rh", "V", "V", "Rh", "Rh"], "cartesian_positions_angstrom": [[-1.379, 3.748, -14.958], [0.989, 2.457, -14.944], [-3.714, 2.442, -14.687], [-1.336, 1.17, -14.595], [-2.911, 3.777, -12.826], [-0.58, 5.13, -12.712], [1.786, 3.874, -12.655], [-0.528, 2.459, -12.66], [-1.53, 2.656, -10.307], [1.551, 2.721, -10.279], [0.005, 0.017, -10.28], [-3.082, 3.599, -9.715], [0.002, 3.598, -9.652], [3.11, 3.581, -9.63], [-3.094, 3.592, -7.782], [0.004, 3.59, -7.757], [3.11, 3.588, -7.746], [-4.644, 2.697, -7.174], [-1.552, 2.697, -7.17], [1.555, 2.687, -7.17], [-1.552, 2.694, -5.271], [0.008, 0.003, -5.273], [1.555, 2.688, -5.271], [1.556, 0.898, -4.675], [-1.55, 0.898, -4.683], [0.003, 3.589, -4.68], [1.553, 0.897, -2.781], [-1.553, 0.897, -2.781], [0.0, 3.586, -2.781], [-1.553, 2.69, -2.193], [0.0, 0.0, -2.193], [1.553, 2.69, -2.193], [-1.553, 2.69, -0.294], [0.0, 0.0, -0.294], [1.553, 2.69, -0.294], [1.553, 0.897, 0.294], [-1.553, 0.897, 0.294], [0.0, 3.586, 0.294], [1.553, 0.897, 2.193], [-1.553, 0.897, 2.193], [0.0, 3.586, 2.193], [-1.553, 2.69, 2.781], [0.0, 0.0, 2.781], [1.553, 2.69, 2.781], [-1.556, 2.685, 4.674], [-0.002, -0.003, 4.675], [1.55, 2.687, 4.681], [1.552, 0.89, 5.274], [-1.553, 0.893, 5.276], [-0.008, 3.585, 5.271], [-3.107, 3.572, 7.168], [-0.018, 3.585, 7.163], [-1.552, 0.89, 7.173], [1.536, 2.687, 7.732], [-4.655, 2.683, 7.776], [-1.557, 2.676, 7.784], [1.509, 2.699, 9.602], [0.04, 0.025, 9.682], [-1.57, 2.616, 9.695], [3.079, 3.498, 10.228], [1.59, 0.944, 10.245], [-0.039, 3.594, 10.266], [3.04, 1.811, 11.786], [0.42, 3.375, 12.229], [-1.709, 1.639, 12.387], [0.806, 0.636, 12.379], [-0.37, 4.312, 14.29], [1.888, 2.773, 14.296], [-2.582, 2.912, 14.407], [-0.334, 1.58, 14.426], [0.468, 3.047, 16.536], [2.818, 1.676, 16.58], [-1.828, 1.664, 16.46], [0.519, 0.346, 16.488], [-0.286, 1.667, 18.617], [-2.617, 3.008, 18.63], [2.011, 2.976, 18.671], [-0.321, 4.309, 18.668], [3.622, 3.063, 20.648], [1.285, 4.407, 20.668], [1.25, 1.652, 20.934], [-1.097, 3.006, 20.938]]}}, {"contact_face": "(001)", "contact_strains_percent": [0.0, -1.0], "area_angstrom2": 58.5, "formula": "Al63N63Rh32V32", "electron_barrier_eV": 1.78, "hole_barrier_eV": 3.83, "interface_energy_J_per_m2": 1.92, "rough_electron_barrier_at_the_opposite_face_eV": 2.96, "k_mesh": [6, 4, 1], "largest_force_eV_per_angstrom": 0.102, "relaxation_settled": true, "thickest_mixed_layer_angstrom": 0.0, "contact_atoms": 64, "contact_atoms_over_3.6_angstrom_from_the_semiconductors": 48, "structure_from_the_learned_potential": {"lattice_angstrom": [[4.659, 2.69, 0.0], [-7.765, 8.069, 0.0], [-1.276, -0.109, 37.13]], "species": ["V", "V", "V", "V", "V", "V", "V", "V", "Rh", "Rh", "Rh", "Rh", "Rh", "Rh", "Rh", "Rh", "Al", "Al", "Al", "Al", "Al", "Al", "Al", "N", "N", "N", "N", "N", "N", "N", "Al", "Al", "Al", "Al", "Al", "Al", "Al", "N", "N", "N", "N", "N", "N", "N", "Al", "Al", "Al", "Al", "Al", "Al", "Al", "N", "N", "N", "N", "N", "N", "N", "Al", "Al", "Al", "Al", "Al", "Al", "Al", "N", "N", "N", "N", "N", "N", "N", "Al", "Al", "Al", "Al", "Al", "Al", "Al", "N", "N", "N", "N", "N", "N", "N", "Al", "Al", "Al", "Al", "Al", "Al", "Al", "N", "N", "N", "N", "N", "N", "N", "Al", "Al", "Al", "Al", "Al", "Al", "Al", "N", "N", "N", "N", "N", "N", "N", "Al", "Al", "Al", "Al", "Al", "Al", "Al", "N", "N", "N", "N", "N", "N", "N", "Al", "Al", "Al", "Al", "Al", "Al", "Al", "N", "N", "N", "N", "N", "N", "N", "V", "V", "V", "V", "V", "V", "V", "V", "Rh", "Rh", "Rh", "Rh", "Rh", "Rh", "Rh", "Rh", "V", "V", "V", "V", "V", "V", "V", "V", "Rh", "Rh", "Rh", "Rh", "Rh", "Rh", "Rh", "Rh", "V", "V", "V", "V", "V", "V", "V", "V", "Rh", "Rh", "Rh", "Rh", "Rh", "Rh", "Rh", "Rh"], "cartesian_positions_angstrom": [[0.745, 4.445, -14.196], [-3.096, 5.519, -14.086], [-4.521, 7.999, -14.16], [1.968, 2.202, -14.269], [-0.608, 6.937, -14.031], [-1.678, 3.103, -14.237], [-2.071, 9.433, -14.096], [-0.353, 0.929, -14.248], [2.467, 4.014, -12.442], [3.835, 1.756, -12.514], [-2.552, 7.462, -12.597], [-3.457, 3.701, -12.359], [-1.15, 5.035, -12.586], [-4.858, 6.124, -12.328], [0.119, 2.683, -12.474], [1.524, 0.436, -12.344], [1.571, 2.684, -10.272], [-4.607, 8.075, -10.34], [-0.021, 5.368, -10.252], [-3.068, 5.409, -10.37], [-1.581, 8.05, -10.245], [-1.544, 2.718, -10.296], [-3.116, 10.757, -10.226], [1.576, 0.886, -9.69], [0.012, 3.578, -9.65], [-4.648, 6.275, -9.718], [-1.556, 6.271, -9.633], [-3.107, 3.604, -9.704], [-3.105, 8.969, -9.627], [3.106, 3.607, -9.657], [1.563, 0.889, -7.745], [0.003, 3.582, -7.731], [-4.654, 6.275, -7.767], [-1.556, 6.272, -7.73], [-3.109, 3.597, -7.758], [3.101, 3.597, -7.73], [-3.109, 8.963, -7.722], [-7.765, 8.076, -7.181], [-1.561, 2.698, -7.177], [-1.545, 8.072, -7.18], [-3.112, 5.38, -7.177], [1.557, 2.681, -7.178], [0.007, 5.378, -7.18], [-4.66, 8.059, -7.176], [-4.659, 8.064, -5.262], [-3.108, 5.379, -5.264], [-1.548, 8.07, -5.265], [-1.556, 2.693, -5.262], [0.004, 5.381, -5.264], [0.002, 0.002, -5.263], [1.555, 2.687, -5.262], [1.554, 0.895, -4.686], [-4.659, 6.275, -4.683], [-3.106, 8.965, -4.691], [-3.107, 3.587, -4.684], [-1.553, 6.275, -4.691], [3.106, 3.587, -4.689], [0.0, 3.585, -4.69], [1.553, 0.897, -2.781], [-4.659, 6.276, -2.781], [-3.106, 8.966, -2.781], [-3.106, 3.586, -2.781], [-1.553, 6.276, -2.781], [3.106, 3.586, -2.781], [0.0, 3.586, -2.781], [-4.659, 8.069, -2.193], [-3.106, 5.38, -2.193], [-1.553, 8.069, -2.193], [-1.553, 2.69, -2.193], [0.0, 5.38, -2.193], [0.0, 0.0, -2.193], [1.553, 2.69, -2.193], [-4.659, 8.069, -0.294], [-3.106, 5.38, -0.294], [-1.553, 8.069, -0.294], [-1.553, 2.69, -0.294], [0.0, 5.38, -0.294], [0.0, 0.0, -0.294], [1.553, 2.69, -0.294], [1.553, 0.897, 0.294], [-4.659, 6.276, 0.294], [-3.106, 8.966, 0.294], [-3.106, 3.586, 0.294], [-1.553, 6.276, 0.294], [3.106, 3.586, 0.294], [0.0, 3.586, 0.294], [1.553, 0.897, 2.193], [-4.659, 6.276, 2.193], [-3.106, 8.966, 2.193], [-3.106, 3.586, 2.193], [-1.553, 6.276, 2.193], [3.106, 3.586, 2.193], [0.0, 3.586, 2.193], [-4.659, 8.069, 2.781], [-3.106, 5.38, 2.781], [-1.553, 8.069, 2.781], [-1.553, 2.69, 2.781], [0.0, 5.38, 2.781], [0.0, 0.0, 2.781], [1.553, 2.69, 2.781], [-4.657, 8.068, 4.667], [-3.105, 5.38, 4.67], [-1.552, 8.067, 4.67], [-1.555, 2.692, 4.667], [0.001, 5.383, 4.669], [0.001, -0.002, 4.667], [1.555, 2.691, 4.664], [1.554, 0.896, 5.278], [-4.66, 6.276, 5.288], [-3.105, 8.963, 5.289], [-3.107, 3.589, 5.295], [-1.554, 6.275, 5.294], [3.107, 3.587, 5.282], [0.0, 3.587, 5.275], [-0.003, 3.588, 7.146], [-1.559, 6.276, 7.176], [-6.214, 8.962, 7.15], [3.112, 3.592, 7.158], [-3.106, 3.591, 7.179], [-3.102, 8.966, 7.168], [-4.661, 6.271, 7.165], [-0.004, 5.368, 7.791], [1.548, 2.689, 7.771], [-1.543, 2.695, 7.786], [-3.115, 5.387, 7.814], [-7.761, 8.071, 7.782], [-1.549, 8.069, 7.804], [-4.665, 8.066, 7.789], [0.012, 5.376, 9.656], [1.581, 2.714, 9.62], [-1.532, 2.692, 9.664], [-1.551, 8.073, 9.684], [-4.644, 8.078, 9.646], [-3.101, 5.383, 9.701], [0.004, 0.008, 9.66], [-3.101, 3.563, 10.223], [3.113, 3.594, 10.217], [-3.11, 8.968, 10.24], [-4.686, 6.296, 10.373], [-1.54, 6.274, 10.285], [1.551, 0.919, 10.317], [0.021, 3.566, 10.372], [0.719, 1.991, 12.047], [-0.58, 4.283, 12.19], [-2.964, 3.539, 12.171], [3.157, 3.443, 12.16], [-3.311, 9.21, 12.16], [-4.327, 5.597, 12.232], [-1.951, 6.374, 12.227], [-5.87, 7.933, 12.093], [1.254, 3.954, 13.813], [-0.134, 6.285, 14.015], [2.545, 1.607, 13.812], [-1.55, 8.638, 13.849], [-3.879, 7.34, 13.849], [-1.096, 2.592, 13.904], [0.234, 0.263, 13.951], [-2.463, 4.941, 14.297], [-4.43, 5.578, 15.712], [-5.744, 7.92, 15.746], [0.759, 2.074, 15.808], [-0.489, 4.28, 15.796], [-2.047, 6.962, 15.708], [-3.43, 9.276, 15.76], [3.066, 3.399, 15.824], [-2.867, 2.898, 15.784], [-0.151, 6.315, 17.375], [-1.513, 8.667, 17.52], [0.256, 0.226, 17.695], [-1.117, 2.612, 17.708], [-2.482, 4.97, 17.341], [-3.846, 7.324, 17.489], [2.582, 1.574, 17.684], [1.209, 3.961, 17.73], [-4.311, 5.482, 19.352], [-5.555, 7.646, 19.415], [0.755, 2.059, 19.376], [-0.775, 4.666, 19.309], [-2.01, 6.805, 19.342], [-3.263, 8.967, 19.407], [3.075, 3.404, 19.375], [-3.078, 3.339, 19.311], [-0.158, 6.317, 21.186], [-1.496, 8.648, 21.24], [0.25, 0.232, 21.06], [-1.134, 2.632, 20.99], [-2.48, 4.978, 21.266], [-3.818, 7.311, 21.345], [2.586, 1.582, 21.113], [1.194, 3.976, 20.977]]}, "structure_relaxed_in_r2scan": {"lattice_angstrom": [[4.659, 2.69, 0.0], [-7.765, 8.069, 0.0], [-1.288, -0.132, 37.188]], "species": ["V", "V", "V", "V", "V", "V", "V", "V", "Rh", "Rh", "Rh", "Rh", "Rh", "Rh", "Rh", "Rh", "Al", "Al", "Al", "Al", "Al", "Al", "Al", "N", "N", "N", "N", "N", "N", "N", "Al", "Al", "Al", "Al", "Al", "Al", "Al", "N", "N", "N", "N", "N", "N", "N", "Al", "Al", "Al", "Al", "Al", "Al", "Al", "N", "N", "N", "N", "N", "N", "N", "Al", "Al", "Al", "Al", "Al", "Al", "Al", "N", "N", "N", "N", "N", "N", "N", "Al", "Al", "Al", "Al", "Al", "Al", "Al", "N", "N", "N", "N", "N", "N", "N", "Al", "Al", "Al", "Al", "Al", "Al", "Al", "N", "N", "N", "N", "N", "N", "N", "Al", "Al", "Al", "Al", "Al", "Al", "Al", "N", "N", "N", "N", "N", "N", "N", "Al", "Al", "Al", "Al", "Al", "Al", "Al", "N", "N", "N", "N", "N", "N", "N", "Al", "Al", "Al", "Al", "Al", "Al", "Al", "N", "N", "N", "N", "N", "N", "N", "V", "V", "V", "V", "V", "V", "V", "V", "Rh", "Rh", "Rh", "Rh", "Rh", "Rh", "Rh", "Rh", "V", "V", "V", "V", "V", "V", "V", "V", "Rh", "Rh", "Rh", "Rh", "Rh", "Rh", "Rh", "Rh", "V", "V", "V", "V", "V", "V", "V", "V", "Rh", "Rh", "Rh", "Rh", "Rh", "Rh", "Rh", "Rh"], "cartesian_positions_angstrom": [[0.747, 4.465, -14.201], [-3.035, 5.519, -14.143], [-4.45, 7.961, -14.194], [2.0, 2.215, -14.29], [-0.617, 6.872, -14.051], [-1.671, 3.159, -14.248], [-2.074, 9.379, -14.114], [-0.346, 0.939, -14.269], [2.528, 4.021, -12.461], [3.819, 1.718, -12.529], [-2.535, 7.44, -12.57], [-3.469, 3.693, -12.377], [-1.168, 5.014, -12.528], [-4.838, 6.112, -12.39], [0.167, 2.706, -12.492], [1.508, 0.408, -12.421], [1.57, 2.676, -10.3], [-4.604, 8.066, -10.364], [-0.026, 5.374, -10.261], [-3.062, 5.418, -10.368], [-1.583, 8.046, -10.273], [-1.55, 2.737, -10.322], [-3.11, 10.754, -10.274], [1.577, 0.884, -9.691], [0.016, 3.576, -9.65], [-4.651, 6.274, -9.703], [-1.551, 6.277, -9.604], [-3.108, 3.607, -9.687], [-3.106, 8.974, -9.627], [3.107, 3.611, -9.683], [1.563, 0.887, -7.777], [0.003, 3.58, -7.756], [-4.657, 6.274, -7.788], [-1.557, 6.275, -7.736], [-3.11, 3.597, -7.777], [3.102, 3.596, -7.771], [-3.11, 8.966, -7.748], [-7.766, 8.08, -7.175], [-1.559, 2.695, -7.172], [-1.549, 8.076, -7.162], [-3.115, 5.379, -7.161], [1.56, 2.682, -7.176], [0.008, 5.376, -7.165], [-4.661, 8.06, -7.167], [-4.66, 8.066, -5.272], [-3.111, 5.378, -5.27], [-1.55, 8.072, -5.27], [-1.555, 2.692, -5.274], [0.003, 5.378, -5.272], [-0.001, 0.004, -5.276], [1.556, 2.686, -5.276], [1.553, 0.895, -4.676], [-4.659, 6.277, -4.67], [-3.107, 8.968, -4.679], [-3.106, 3.586, -4.673], [-1.553, 6.275, -4.678], [3.105, 3.588, -4.678], [0.002, 3.584, -4.679], [1.553, 0.897, -2.781], [-4.659, 6.276, -2.781], [-3.106, 8.966, -2.781], [-3.106, 3.586, -2.781], [-1.553, 6.276, -2.781], [3.106, 3.586, -2.781], [0.0, 3.586, -2.781], [-4.659, 8.069, -2.193], [-3.106, 5.38, -2.193], [-1.553, 8.069, -2.193], [-1.553, 2.69, -2.193], [0.0, 5.38, -2.193], [0.0, 0.0, -2.193], [1.553, 2.69, -2.193], [-4.659, 8.069, -0.294], [-3.106, 5.38, -0.294], [-1.553, 8.069, -0.294], [-1.553, 2.69, -0.294], [0.0, 5.38, -0.294], [0.0, 0.0, -0.294], [1.553, 2.69, -0.294], [1.553, 0.897, 0.294], [-4.659, 6.276, 0.294], [-3.106, 8.966, 0.294], [-3.106, 3.586, 0.294], [-1.553, 6.276, 0.294], [3.106, 3.586, 0.294], [0.0, 3.586, 0.294], [1.553, 0.897, 2.193], [-4.659, 6.276, 2.193], [-3.106, 8.966, 2.193], [-3.106, 3.586, 2.193], [-1.553, 6.276, 2.193], [3.106, 3.586, 2.193], [0.0, 3.586, 2.193], [-4.659, 8.069, 2.781], [-3.106, 5.38, 2.781], [-1.553, 8.069, 2.781], [-1.553, 2.69, 2.781], [0.0, 5.38, 2.781], [0.0, 0.0, 2.781], [1.553, 2.69, 2.781], [-4.657, 8.068, 4.676], [-3.105, 5.378, 4.679], [-1.554, 8.067, 4.679], [-1.556, 2.69, 4.677], [-0.0, 5.384, 4.678], [-0.0, -0.001, 4.677], [1.554, 2.689, 4.674], [1.555, 0.896, 5.268], [-4.659, 6.275, 5.272], [-3.106, 8.966, 5.277], [-3.106, 3.587, 5.283], [-1.555, 6.275, 5.282], [3.106, 3.585, 5.274], [0.0, 3.587, 5.262], [-0.004, 3.587, 7.147], [-1.56, 6.275, 7.183], [-6.216, 8.962, 7.159], [3.115, 3.589, 7.171], [-3.108, 3.59, 7.185], [-3.102, 8.97, 7.176], [-4.659, 6.272, 7.164], [-0.005, 5.365, 7.762], [1.546, 2.69, 7.747], [-1.543, 2.694, 7.756], [-3.118, 5.386, 7.785], [-7.757, 8.072, 7.77], [-1.548, 8.074, 7.767], [-4.664, 8.066, 7.761], [-0.004, 5.368, 9.653], [1.565, 2.711, 9.618], [-1.532, 2.691, 9.654], [-1.549, 8.081, 9.668], [-4.645, 8.072, 9.639], [-3.103, 5.375, 9.699], [0.01, 0.01, 9.683], [-3.103, 3.548, 10.171], [3.101, 3.594, 10.172], [-3.108, 8.964, 10.197], [-4.686, 6.291, 10.323], [-1.546, 6.298, 10.209], [1.569, 0.923, 10.287], [0.006, 3.57, 10.331], [0.722, 1.955, 12.052], [-0.57, 4.24, 12.22], [-2.948, 3.572, 12.107], [3.18, 3.416, 12.098], [-3.306, 9.196, 12.111], [-4.338, 5.597, 12.202], [-1.924, 6.303, 12.157], [-5.877, 7.904, 12.088], [1.272, 3.929, 13.822], [-0.139, 6.268, 13.954], [2.57, 1.575, 13.813], [-1.548, 8.615, 13.838], [-3.854, 7.286, 13.834], [-1.095, 2.574, 13.903], [0.25, 0.248, 13.968], [-2.468, 4.919, 14.262], [-4.422, 5.545, 15.707], [-5.727, 7.885, 15.73], [0.773, 2.037, 15.791], [-0.489, 4.277, 15.758], [-2.028, 6.928, 15.704], [-3.415, 9.235, 15.748], [3.078, 3.353, 15.809], [-2.877, 2.892, 15.772], [-0.14, 6.289, 17.415], [-1.508, 8.646, 17.549], [0.259, 0.204, 17.679], [-1.113, 2.584, 17.671], [-2.467, 4.939, 17.357], [-3.837, 7.295, 17.513], [2.587, 1.547, 17.697], [1.211, 3.933, 17.717], [-4.302, 5.445, 19.367], [-5.569, 7.625, 19.436], [0.737, 2.047, 19.393], [-0.754, 4.621, 19.328], [-1.999, 6.77, 19.348], [-3.252, 8.962, 19.42], [3.08, 3.399, 19.388], [-3.057, 3.289, 19.332], [-0.15, 6.286, 21.198], [-1.502, 8.615, 21.266], [0.248, 0.208, 21.105], [-1.126, 2.605, 21.048], [-2.47, 4.947, 21.247], [-3.816, 7.275, 21.307], [2.585, 1.554, 21.125], [1.205, 3.947, 21.027]]}}, {"contact_face": "(110)", "contact_strains_percent": [3.4, -3.5], "area_angstrom2": 41.8, "formula": "Al45N45Rh23V19", "electron_barrier_eV": 2.32, "hole_barrier_eV": 3.29, "interface_energy_J_per_m2": 2.05, "rough_electron_barrier_at_the_opposite_face_eV": 3.03, "k_mesh": [6, 4, 1], "largest_force_eV_per_angstrom": 0.052, "relaxation_settled": true, "thickest_mixed_layer_angstrom": 0.0, "contact_atoms": 42, "contact_atoms_over_3.6_angstrom_from_the_semiconductors": 30, "structure_from_the_learned_potential": {"lattice_angstrom": [[4.659, 2.69, 0.0], [-6.212, 5.38, 0.0], [0.539, -0.411, 36.575]], "species": ["V", "Rh", "Rh", "Rh", "V", "V", "Rh", "Rh", "Rh", "Rh", "Rh", "V", "Al", "Al", "Al", "Al", "Al", "N", "N", "N", "N", "N", "Al", "Al", "Al", "Al", "Al", "N", "N", "N", "N", "N", "Al", "Al", "Al", "Al", "Al", "N", "N", "N", "N", "N", "Al", "Al", "Al", "Al", "Al", "N", "N", "N", "N", "N", "Al", "Al", "Al", "Al", "Al", "N", "N", "N", "N", "N", "Al", "Al", "Al", "Al", "Al", "N", "N", "N", "N", "N", "Al", "Al", "Al", "Al", "Al", "N", "N", "N", "N", "N", "Al", "Al", "Al", "Al", "Al", "N", "N", "N", "N", "N", "Al", "Al", "Al", "Al", "Al", "N", "N", "N", "N", "N", "V", "V", "V", "Rh", "Rh", "Rh", "V", "Rh", "Rh", "V", "V", "Rh", "V", "Rh", "V", "Rh", "V", "Rh", "V", "Rh", "V", "Rh", "V", "Rh", "V", "Rh", "V", "Rh", "V", "Rh"], "cartesian_positions_angstrom": [[-3.516, 6.172, -14.611], [-1.135, 7.475, -14.534], [1.144, 3.089, -14.488], [-1.694, 3.919, -14.428], [-1.099, 1.384, -14.376], [0.527, 5.597, -14.458], [-3.669, 4.738, -12.695], [3.026, 2.218, -12.626], [2.097, 4.827, -12.55], [0.509, 1.191, -12.524], [-1.137, 5.751, -12.487], [-0.169, 3.546, -12.357], [1.609, 2.653, -10.352], [4.65, 2.698, -10.303], [0.028, 5.446, -10.274], [-3.09, 5.405, -10.286], [-1.616, 2.638, -10.224], [-0.004, 3.582, -9.819], [-1.544, 6.294, -9.656], [-4.656, 6.272, -9.651], [-3.102, 3.614, -9.628], [3.098, 3.56, -9.618], [0.006, 3.582, -7.793], [1.549, 0.897, -7.745], [-1.555, 6.282, -7.74], [-3.107, 3.6, -7.726], [3.106, 3.572, -7.727], [-1.542, 2.694, -7.198], [0.0, 5.365, -7.195], [1.538, 2.693, -7.18], [-3.106, 5.388, -7.162], [-1.549, 8.066, -7.158], [-3.106, 5.383, -5.258], [-1.547, 2.692, -5.273], [-0.0, 5.373, -5.271], [0.003, -0.001, -5.256], [1.547, 2.691, -5.266], [1.553, 0.899, -4.682], [-3.106, 3.583, -4.695], [-1.549, 6.273, -4.684], [3.103, 3.588, -4.691], [-0.002, 3.586, -4.684], [1.553, 0.897, -2.781], [-3.106, 3.586, -2.781], [-1.553, 6.276, -2.781], [3.106, 3.586, -2.781], [0.0, 3.586, -2.781], [-3.106, 5.38, -2.193], [-1.553, 2.69, -2.193], [0.0, 5.38, -2.193], [0.0, 0.0, -2.193], [1.553, 2.69, -2.193], [-3.106, 5.38, -0.294], [-1.553, 2.69, -0.294], [0.0, 5.38, -0.294], [0.0, 0.0, -0.294], [1.553, 2.69, -0.294], [1.553, 0.897, 0.294], [-3.106, 3.586, 0.294], [-1.553, 6.276, 0.294], [3.106, 3.586, 0.294], [0.0, 3.586, 0.294], [1.553, 0.897, 2.193], [-3.106, 3.586, 2.193], [-1.553, 6.276, 2.193], [3.106, 3.586, 2.193], [0.0, 3.586, 2.193], [-3.106, 5.38, 2.781], [-1.553, 2.69, 2.781], [0.0, 5.38, 2.781], [0.0, 0.0, 2.781], [1.553, 2.69, 2.781], [-3.102, 5.375, 4.675], [-1.553, 2.69, 4.671], [0.001, 5.379, 4.671], [0.002, -0.001, 4.666], [1.552, 2.695, 4.676], [1.554, 0.896, 5.266], [-3.107, 3.578, 5.291], [-1.549, 6.278, 5.283], [3.112, 3.588, 5.281], [-0.008, 3.59, 5.291], [-4.652, 6.276, 7.138], [3.119, 3.593, 7.163], [-1.543, 6.283, 7.168], [-0.022, 3.595, 7.179], [-3.112, 3.566, 7.179], [1.552, 2.694, 7.731], [-3.101, 5.374, 7.744], [-6.192, 5.391, 7.796], [-0.015, 5.382, 7.826], [-1.561, 2.677, 7.823], [1.543, 2.714, 9.576], [-3.094, 5.348, 9.595], [-6.126, 5.426, 9.682], [-0.036, 5.387, 9.739], [-1.57, 2.658, 9.729], [1.654, 0.962, 10.232], [0.018, 3.562, 10.228], [-3.13, 3.6, 10.264], [3.108, 3.495, 10.262], [-1.632, 6.315, 10.275], [3.106, 1.814, 11.708], [0.081, 3.304, 12.152], [-3.204, 3.96, 12.205], [-1.776, 1.595, 12.3], [-1.156, 5.697, 12.332], [-5.08, 5.891, 12.327], [0.932, 4.992, 13.953], [1.708, 2.548, 14.093], [-1.414, 3.584, 14.112], [-2.896, 5.859, 14.249], [-0.496, 0.926, 14.265], [-0.377, 7.068, 14.393], [-3.205, 4.15, 16.208], [-0.863, 5.266, 16.197], [0.21, 3.069, 16.102], [2.475, 4.418, 16.084], [-2.524, 7.378, 16.188], [-4.88, 6.228, 16.215], [0.969, 5.122, 18.176], [-1.327, 3.458, 18.132], [-0.515, 1.024, 18.08], [1.78, 2.675, 18.14], [-2.896, 5.751, 18.153], [-0.557, 7.093, 18.134], [0.276, 3.158, 20.094], [2.707, 4.408, 20.164], [-2.552, 7.352, 20.007], [-4.962, 6.213, 20.111], [-3.276, 4.082, 20.065], [-0.938, 5.31, 20.1]]}, "structure_relaxed_in_r2scan": {"lattice_angstrom": [[4.659, 2.69, 0.0], [-6.212, 5.38, 0.0], [0.504, -0.4, 36.523]], "species": ["V", "Rh", "Rh", "Rh", "V", "V", "Rh", "Rh", "Rh", "Rh", "Rh", "V", "Al", "Al", "Al", "Al", "Al", "N", "N", "N", "N", "N", "Al", "Al", "Al", "Al", "Al", "N", "N", "N", "N", "N", "Al", "Al", "Al", "Al", "Al", "N", "N", "N", "N", "N", "Al", "Al", "Al", "Al", "Al", "N", "N", "N", "N", "N", "Al", "Al", "Al", "Al", "Al", "N", "N", "N", "N", "N", "Al", "Al", "Al", "Al", "Al", "N", "N", "N", "N", "N", "Al", "Al", "Al", "Al", "Al", "N", "N", "N", "N", "N", "Al", "Al", "Al", "Al", "Al", "N", "N", "N", "N", "N", "Al", "Al", "Al", "Al", "Al", "N", "N", "N", "N", "N", "V", "V", "V", "Rh", "Rh", "Rh", "V", "Rh", "Rh", "V", "V", "Rh", "V", "Rh", "V", "Rh", "V", "Rh", "V", "Rh", "V", "Rh", "V", "Rh", "V", "Rh", "V", "Rh", "V", "Rh"], "cartesian_positions_angstrom": [[-3.43, 6.179, -14.607], [-1.075, 7.502, -14.561], [1.249, 3.106, -14.512], [-1.75, 3.883, -14.473], [-0.997, 1.356, -14.429], [0.518, 5.582, -14.465], [-3.658, 4.718, -12.696], [3.078, 2.208, -12.625], [2.223, 4.813, -12.612], [0.51, 1.242, -12.546], [-1.109, 5.739, -12.546], [-0.108, 3.605, -12.426], [1.614, 2.648, -10.347], [4.65, 2.705, -10.308], [0.014, 5.453, -10.282], [-3.089, 5.406, -10.296], [-1.606, 2.631, -10.26], [0.002, 3.588, -9.81], [-1.552, 6.302, -9.641], [-4.653, 6.265, -9.642], [-3.099, 3.61, -9.637], [3.104, 3.561, -9.608], [0.004, 3.585, -7.82], [1.547, 0.894, -7.756], [-1.558, 6.284, -7.751], [-3.107, 3.599, -7.752], [3.105, 3.573, -7.739], [-1.542, 2.697, -7.189], [-0.0, 5.367, -7.189], [1.535, 2.694, -7.174], [-3.108, 5.386, -7.154], [-1.551, 8.067, -7.146], [-3.108, 5.382, -5.264], [-1.549, 2.694, -5.281], [-0.001, 5.372, -5.28], [0.001, -0.0, -5.26], [1.543, 2.692, -5.274], [1.553, 0.901, -4.673], [-3.107, 3.583, -4.685], [-1.55, 6.273, -4.676], [3.101, 3.589, -4.683], [-0.004, 3.587, -4.676], [1.553, 0.897, -2.781], [-3.106, 3.586, -2.781], [-1.553, 6.276, -2.781], [3.106, 3.586, -2.781], [0.0, 3.586, -2.781], [-3.106, 5.38, -2.193], [-1.553, 2.69, -2.193], [0.0, 5.38, -2.193], [0.0, 0.0, -2.193], [1.553, 2.69, -2.193], [-3.106, 5.38, -0.294], [-1.553, 2.69, -0.294], [0.0, 5.38, -0.294], [0.0, 0.0, -0.294], [1.553, 2.69, -0.294], [1.553, 0.897, 0.294], [-3.106, 3.586, 0.294], [-1.553, 6.276, 0.294], [3.106, 3.586, 0.294], [0.0, 3.586, 0.294], [1.553, 0.897, 2.193], [-3.106, 3.586, 2.193], [-1.553, 6.276, 2.193], [3.106, 3.586, 2.193], [0.0, 3.586, 2.193], [-3.106, 5.38, 2.781], [-1.553, 2.69, 2.781], [0.0, 5.38, 2.781], [0.0, 0.0, 2.781], [1.553, 2.69, 2.781], [-3.104, 5.375, 4.682], [-1.555, 2.689, 4.678], [-0.002, 5.378, 4.678], [-0.001, -0.001, 4.673], [1.55, 2.694, 4.683], [1.552, 0.895, 5.259], [-3.108, 3.578, 5.279], [-1.551, 6.278, 5.272], [3.11, 3.588, 5.272], [-0.009, 3.588, 5.28], [-4.655, 6.274, 7.146], [3.115, 3.592, 7.169], [-1.546, 6.279, 7.171], [-0.022, 3.592, 7.184], [-3.114, 3.566, 7.182], [1.552, 2.692, 7.717], [-3.104, 5.374, 7.728], [-6.199, 5.385, 7.768], [-0.015, 5.38, 7.799], [-1.564, 2.679, 7.802], [1.545, 2.707, 9.584], [-3.095, 5.348, 9.604], [-6.131, 5.418, 9.671], [-0.04, 5.389, 9.731], [-1.585, 2.658, 9.734], [1.642, 0.949, 10.206], [0.01, 3.561, 10.208], [-3.143, 3.601, 10.246], [3.111, 3.508, 10.239], [-1.619, 6.308, 10.252], [3.108, 1.818, 11.717], [0.055, 3.327, 12.131], [-3.199, 3.879, 12.228], [-1.787, 1.595, 12.299], [-1.182, 5.686, 12.359], [-5.103, 6.016, 12.334], [0.967, 5.035, 14.026], [1.754, 2.596, 14.096], [-1.339, 3.541, 14.134], [-2.927, 5.819, 14.242], [-0.446, 0.945, 14.252], [-0.369, 7.094, 14.35], [-3.247, 4.107, 16.166], [-0.944, 5.3, 16.162], [0.279, 3.18, 16.117], [2.56, 4.41, 16.079], [-2.492, 7.403, 16.192], [-4.852, 6.257, 16.19], [0.933, 5.116, 18.115], [-1.358, 3.462, 18.086], [-0.426, 1.075, 18.068], [1.849, 2.701, 18.11], [-2.88, 5.762, 18.111], [-0.54, 7.106, 18.1], [0.249, 3.126, 20.07], [2.663, 4.421, 20.085], [-2.481, 7.418, 19.944], [-4.864, 6.242, 20.057], [-3.28, 4.045, 19.996], [-0.932, 5.304, 20.055]]}}, {"contact_face": "(001)", "contact_strains_percent": [2.7, -5.6], "area_angstrom2": 50.1, "formula": "Al54N54Rh28V27", "electron_barrier_eV": 2.2, "hole_barrier_eV": 3.41, "interface_energy_J_per_m2": 1.89, "rough_electron_barrier_at_the_opposite_face_eV": 2.89, "k_mesh": [4, 4, 1], "largest_force_eV_per_angstrom": 0.091, "relaxation_settled": true, "thickest_mixed_layer_angstrom": 0.0, "contact_atoms": 55, "contact_atoms_over_3.6_angstrom_from_the_semiconductors": 42, "structure_from_the_learned_potential": {"lattice_angstrom": [[-3.106, 5.38, 0.0], [-6.212, -5.38, 0.0], [-1.713, 0.259, 37.329]], "species": ["V", "V", "V", "V", "V", "V", "V", "Rh", "Rh", "Rh", "Rh", "Rh", "Rh", "Rh", "Al", "Al", "Al", "Al", "Al", "Al", "N", "N", "N", "N", "N", "N", "Al", "Al", "Al", "Al", "Al", "Al", "N", "N", "N", "N", "N", "N", "Al", "Al", "Al", "Al", "Al", "Al", "N", "N", "N", "N", "N", "N", "Al", "Al", "Al", "Al", "Al", "Al", "N", "N", "N", "N", "N", "N", "Al", "Al", "Al", "Al", "Al", "Al", "N", "N", "N", "N", "N", "N", "Al", "Al", "Al", "Al", "Al", "Al", "N", "N", "N", "N", "N", "N", "Al", "Al", "Al", "Al", "Al", "Al", "N", "N", "N", "N", "N", "N", "Al", "Al", "Al", "Al", "Al", "Al", "N", "N", "N", "N", "N", "N", "Al", "Al", "Al", "Al", "Al", "Al", "N", "N", "N", "N", "N", "N", "V", "V", "V", "V", "V", "V", "Rh", "Rh", "Rh", "Rh", "Rh", "Rh", "Rh", "V", "V", "V", "V", "V", "V", "V", "Rh", "Rh", "Rh", "Rh", "Rh", "Rh", "Rh", "V", "V", "V", "V", "V", "V", "V", "Rh", "Rh", "Rh", "Rh", "Rh", "Rh", "Rh"], "cartesian_positions_angstrom": [[-6.378, -0.322, -14.255], [-1.665, 2.682, -14.142], [-3.119, 0.384, -14.297], [-5.321, 1.954, -14.314], [-4.291, -1.809, -14.277], [-4.149, 4.272, -14.142], [-5.641, -4.068, -14.086], [-3.53, 2.37, -12.583], [-8.356, -0.713, -12.659], [-4.776, 0.092, -12.436], [-6.969, 1.564, -12.475], [-6.093, -2.208, -12.396], [-2.652, -1.493, -12.354], [-1.313, 0.845, -12.394], [-1.59, 2.703, -10.369], [-3.1, 0.025, -10.286], [-6.259, -0.004, -10.295], [-4.649, -2.677, -10.244], [-4.649, 2.679, -10.246], [-9.291, -0.015, -10.285], [-1.543, 0.91, -9.7], [-6.238, -1.796, -9.696], [-3.096, -1.777, -9.666], [-4.677, 0.879, -9.672], [-7.77, 0.909, -9.641], [-3.105, 3.582, -9.646], [-1.548, 0.904, -7.759], [-6.223, -1.796, -7.754], [-3.1, -1.786, -7.734], [-4.664, 0.888, -7.74], [-3.101, 3.583, -7.737], [-7.766, 0.898, -7.73], [-4.661, -2.681, -7.185], [-3.1, 0.006, -7.184], [-0.005, 0.001, -7.178], [-4.66, 2.683, -7.18], [-7.762, -2.693, -7.173], [-6.214, -0.008, -7.177], [-6.211, -0.003, -5.262], [-4.658, 2.688, -5.263], [-4.66, -2.687, -5.265], [-3.102, 0.003, -5.265], [-7.763, -2.692, -5.262], [-0.002, 0.0, -5.263], [-7.765, 0.897, -4.691], [-3.106, -1.792, -4.691], [-6.212, -1.794, -4.684], [-4.659, 0.894, -4.688], [-3.106, 3.585, -4.688], [-1.553, 0.896, -4.684], [-7.765, 0.897, -2.781], [-3.106, -1.793, -2.781], [-6.212, -1.793, -2.781], [-4.659, 0.897, -2.781], [-3.106, 3.586, -2.781], [-1.553, 0.897, -2.781], [-6.212, 0.0, -2.193], [-4.659, 2.69, -2.193], [-4.659, -2.69, -2.193], [-3.106, 0.0, -2.193], [-7.765, -2.69, -2.193], [0.0, 0.0, -2.193], [-6.212, 0.0, -0.294], [-4.659, 2.69, -0.294], [-4.659, -2.69, -0.294], [-3.106, 0.0, -0.294], [-7.765, -2.69, -0.294], [0.0, 0.0, -0.294], [-7.765, 0.897, 0.294], [-3.106, -1.793, 0.294], [-6.212, -1.793, 0.294], [-4.659, 0.897, 0.294], [-3.106, 3.586, 0.294], [-1.553, 0.897, 0.294], [-7.765, 0.897, 2.193], [-3.106, -1.793, 2.193], [-6.212, -1.793, 2.193], [-4.659, 0.897, 2.193], [-3.106, 3.586, 2.193], [-1.553, 0.897, 2.193], [-6.212, 0.0, 2.781], [-4.659, 2.69, 2.781], [-4.659, -2.69, 2.781], [-3.106, 0.0, 2.781], [-7.765, -2.69, 2.781], [0.0, 0.0, 2.781], [-6.212, -0.0, 4.67], [-4.66, 2.69, 4.669], [-4.657, -2.691, 4.668], [-3.106, -0.0, 4.669], [-7.761, -2.689, 4.67], [0.002, 0.001, 4.671], [-7.762, 0.899, 5.29], [-3.109, -1.794, 5.286], [-6.205, -1.793, 5.288], [-4.661, 0.896, 5.28], [-3.107, 3.584, 5.276], [-1.554, 0.896, 5.277], [-3.107, 3.584, 7.156], [-1.554, 0.9, 7.156], [-4.669, 0.896, 7.16], [-3.113, -1.793, 7.169], [-6.197, -1.795, 7.173], [-7.761, 0.898, 7.176], [-7.756, -2.683, 7.766], [-3.108, 5.377, 7.763], [-4.666, 2.688, 7.777], [-3.113, 0.006, 7.773], [-6.211, -0.005, 7.807], [-4.65, -2.694, 7.829], [-7.744, -2.674, 9.632], [-3.128, 5.365, 9.631], [-3.118, 0.036, 9.639], [-4.677, 2.685, 9.649], [-6.213, -0.01, 9.689], [-4.632, -2.703, 9.726], [-3.104, 3.553, 10.19], [-1.553, 0.925, 10.192], [-4.674, 0.908, 10.277], [-7.785, 0.859, 10.293], [-6.194, -1.812, 10.298], [-3.083, -1.753, 10.295], [-3.3, 3.669, 12.104], [-1.32, 0.822, 12.11], [-8.143, 0.277, 12.114], [-2.671, -1.197, 12.116], [-4.641, 0.709, 12.218], [-6.222, -1.613, 12.231], [-2.98, 1.078, 13.981], [-7.862, -1.977, 14.006], [-5.208, 2.601, 13.855], [-5.63, -3.501, 13.845], [-4.35, -1.236, 13.872], [-6.489, 0.34, 13.89], [-0.761, -0.446, 14.324], [-3.559, 2.902, 15.73], [-1.031, 1.581, 15.75], [-8.049, 0.004, 15.829], [-4.902, 0.622, 15.854], [-2.789, -0.902, 15.808], [-5.948, -1.537, 15.861], [-3.878, -3.142, 15.836], [-0.759, -0.451, 17.352], [-7.868, -1.987, 17.491], [-5.641, -3.53, 17.718], [-5.187, 2.626, 17.65], [-2.97, 1.086, 17.467], [-6.53, 0.317, 17.898], [-4.297, -1.216, 17.878], [-3.38, 3.028, 19.439], [-1.298, 1.425, 19.425], [-8.579, -0.165, 19.451], [-4.507, 0.814, 19.467], [-2.282, -0.76, 19.455], [-6.294, -1.699, 19.451], [-3.803, -3.12, 19.491], [-0.766, -0.45, 21.536], [-7.875, -1.993, 21.337], [-5.669, -3.535, 21.203], [-5.168, 2.635, 21.308], [-2.948, 1.08, 21.383], [-6.53, 0.31, 21.052], [-4.295, -1.214, 21.088]]}, "structure_relaxed_in_r2scan": {"lattice_angstrom": [[-3.106, 5.38, 0.0], [-6.212, -5.38, 0.0], [-1.692, 0.235, 37.339]], "species": ["V", "V", "V", "V", "V", "V", "V", "Rh", "Rh", "Rh", "Rh", "Rh", "Rh", "Rh", "Al", "Al", "Al", "Al", "Al", "Al", "N", "N", "N", "N", "N", "N", "Al", "Al", "Al", "Al", "Al", "Al", "N", "N", "N", "N", "N", "N", "Al", "Al", "Al", "Al", "Al", "Al", "N", "N", "N", "N", "N", "N", "Al", "Al", "Al", "Al", "Al", "Al", "N", "N", "N", "N", "N", "N", "Al", "Al", "Al", "Al", "Al", "Al", "N", "N", "N", "N", "N", "N", "Al", "Al", "Al", "Al", "Al", "Al", "N", "N", "N", "N", "N", "N", "Al", "Al", "Al", "Al", "Al", "Al", "N", "N", "N", "N", "N", "N", "Al", "Al", "Al", "Al", "Al", "Al", "N", "N", "N", "N", "N", "N", "Al", "Al", "Al", "Al", "Al", "Al", "N", "N", "N", "N", "N", "N", "V", "V", "V", "V", "V", "V", "Rh", "Rh", "Rh", "Rh", "Rh", "Rh", "Rh", "V", "V", "V", "V", "V", "V", "V", "Rh", "Rh", "Rh", "Rh", "Rh", "Rh", "Rh", "V", "V", "V", "V", "V", "V", "V", "Rh", "Rh", "Rh", "Rh", "Rh", "Rh", "Rh"], "cartesian_positions_angstrom": [[-6.39, -0.325, -14.282], [-1.733, 2.726, -14.198], [-3.113, 0.441, -14.347], [-5.292, 1.976, -14.343], [-4.257, -1.795, -14.311], [-4.157, 4.298, -14.162], [-5.66, -4.092, -14.055], [-3.541, 2.382, -12.58], [-8.35, -0.698, -12.66], [-4.754, 0.075, -12.49], [-6.938, 1.57, -12.498], [-6.105, -2.231, -12.45], [-2.663, -1.495, -12.378], [-1.34, 0.852, -12.407], [-1.587, 2.716, -10.373], [-3.101, 0.034, -10.29], [-6.269, -0.008, -10.321], [-4.666, -2.685, -10.275], [-4.646, 2.672, -10.262], [-9.279, -0.029, -10.32], [-1.54, 0.91, -9.697], [-6.234, -1.789, -9.678], [-3.105, -1.781, -9.681], [-4.684, 0.878, -9.668], [-7.774, 0.91, -9.635], [-3.114, 3.578, -9.628], [-1.543, 0.903, -7.785], [-6.221, -1.795, -7.773], [-3.101, -1.788, -7.767], [-4.667, 0.885, -7.764], [-3.102, 3.582, -7.752], [-7.765, 0.899, -7.752], [-4.657, -2.679, -7.176], [-3.098, 0.005, -7.182], [-0.002, 0.002, -7.166], [-4.664, 2.682, -7.172], [-7.76, -2.695, -7.164], [-6.214, -0.006, -7.164], [-6.212, -0.003, -5.27], [-4.66, 2.687, -5.273], [-4.659, -2.686, -5.275], [-3.102, 0.002, -5.278], [-7.763, -2.693, -5.27], [-0.002, 0.0, -5.271], [-7.765, 0.898, -4.68], [-3.106, -1.792, -4.681], [-6.212, -1.795, -4.676], [-4.658, 0.894, -4.68], [-3.107, 3.585, -4.68], [-1.554, 0.895, -4.676], [-7.765, 0.897, -2.781], [-3.106, -1.793, -2.781], [-6.212, -1.793, -2.781], [-4.659, 0.897, -2.781], [-3.106, 3.586, -2.781], [-1.553, 0.897, -2.781], [-6.212, 0.0, -2.193], [-4.659, 2.69, -2.193], [-4.659, -2.69, -2.193], [-3.106, 0.0, -2.193], [-7.765, -2.69, -2.193], [0.0, 0.0, -2.193], [-6.212, 0.0, -0.294], [-4.659, 2.69, -0.294], [-4.659, -2.69, -0.294], [-3.106, 0.0, -0.294], [-7.765, -2.69, -0.294], [0.0, 0.0, -0.294], [-7.765, 0.897, 0.294], [-3.106, -1.793, 0.294], [-6.212, -1.793, 0.294], [-4.659, 0.897, 0.294], [-3.106, 3.586, 0.294], [-1.553, 0.897, 0.294], [-7.765, 0.897, 2.193], [-3.106, -1.793, 2.193], [-6.212, -1.793, 2.193], [-4.659, 0.897, 2.193], [-3.106, 3.586, 2.193], [-1.553, 0.897, 2.193], [-6.212, 0.0, 2.781], [-4.659, 2.69, 2.781], [-4.659, -2.69, 2.781], [-3.106, 0.0, 2.781], [-7.765, -2.69, 2.781], [0.0, 0.0, 2.781], [-6.215, -0.001, 4.68], [-4.663, 2.69, 4.679], [-4.659, -2.691, 4.677], [-3.11, -0.0, 4.68], [-7.764, -2.689, 4.681], [-0.002, -0.0, 4.682], [-7.766, 0.899, 5.279], [-3.112, -1.794, 5.276], [-6.207, -1.794, 5.279], [-4.666, 0.896, 5.27], [-3.11, 3.583, 5.269], [-1.557, 0.897, 5.267], [-3.11, 3.584, 7.166], [-1.557, 0.9, 7.163], [-4.673, 0.896, 7.165], [-3.117, -1.794, 7.176], [-6.199, -1.795, 7.181], [-7.767, 0.899, 7.182], [-7.757, -2.682, 7.745], [-3.112, 5.378, 7.741], [-4.67, 2.687, 7.755], [-3.117, 0.007, 7.747], [-6.218, -0.003, 7.78], [-4.652, -2.695, 7.814], [-7.746, -2.671, 9.637], [-3.138, 5.359, 9.634], [-3.124, 0.042, 9.639], [-4.686, 2.684, 9.653], [-6.227, -0.006, 9.687], [-4.629, -2.708, 9.75], [-3.111, 3.548, 10.161], [-1.558, 0.933, 10.16], [-4.686, 0.906, 10.238], [-7.797, 0.851, 10.273], [-6.198, -1.803, 10.274], [-3.079, -1.743, 10.277], [-3.308, 3.67, 12.082], [-1.31, 0.83, 12.085], [-8.134, 0.248, 12.12], [-2.64, -1.171, 12.115], [-4.648, 0.662, 12.18], [-6.168, -1.567, 12.207], [-2.967, 1.079, 13.901], [-7.831, -1.984, 13.898], [-5.185, 2.603, 13.803], [-5.605, -3.509, 13.786], [-4.329, -1.252, 13.913], [-6.463, 0.36, 13.935], [-0.734, -0.449, 14.293], [-3.526, 2.864, 15.71], [-1.059, 1.613, 15.704], [-8.067, -0.029, 15.793], [-4.847, 0.627, 15.844], [-2.728, -0.869, 15.785], [-5.956, -1.534, 15.831], [-3.851, -3.134, 15.829], [-0.742, -0.452, 17.35], [-7.858, -1.98, 17.494], [-5.631, -3.533, 17.628], [-5.174, 2.626, 17.62], [-2.943, 1.08, 17.499], [-6.514, 0.311, 17.861], [-4.285, -1.213, 17.851], [-3.323, 3.036, 19.411], [-1.273, 1.434, 19.397], [-8.537, -0.138, 19.45], [-4.53, 0.817, 19.456], [-2.266, -0.768, 19.426], [-6.263, -1.722, 19.435], [-3.846, -3.135, 19.469], [-0.749, -0.452, 21.449], [-7.846, -1.996, 21.333], [-5.648, -3.538, 21.241], [-5.168, 2.638, 21.251], [-2.933, 1.083, 21.333], [-6.513, 0.306, 21.036], [-4.286, -1.21, 21.043]]}}], "notes_on_the_results": {"notes": ["the search could add or remove atoms at the chemical potentials given, as if from a reservoir, and the interface energy includes what that gained; had the two crystals been their only source, with pure elements left over, the same cells would give 2.09 J/m², or less if those elements reacted in turn"]}, "run_times": ["structure search with the learned potential PET-MAD, 7 runs (82 to 190 atoms): 442 to 1,326 s each on 16 vCPUs (AMD EPYC, Intel Xeon).", "r²SCAN relaxation in our DFT code, 4 runs (82 to 190 atoms): 217 to 603 s each on 16 vCPUs (AMD EPYC).", "r²SCAN single point in our DFT code (82 atoms): 455 s on 16 vCPUs (Intel Xeon).", "r²SCAN single point in our DFT code, 3 runs (132 to 190 atoms): 176 to 269 s each on 16 vCPUs (AMD EPYC, Intel Xeon)."]}